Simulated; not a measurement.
{"fragment": "C2H6", "formula": "C2H6", "face": "tetragonal WSi₂(112)", "about": "Part of a network of reactions for the thermal atomic layer deposition of WSi2 on itself. The slab was cut from the crystal at rev-vdW-DF2's lattice (a = 3.226, c = 7.858 Å), and is 8.4 Å thick, with its lowest 57% of atoms held and Si outermost. In rev-vdW-DF2 it had the lowest surface energy of 19 endings of 9 low-index faces that aren't polar, each in its smallest cell, at chemical potentials midway between those of the film's equilibria with its two neighbouring solids. In rev-vdW-DF2's tests of this slab with Cl, CO and an adatom, a finer k-mesh than the energies' moved an energy of adsorption by up to 0.005 eV (0.3%), a wider cell (where the site was the same) by 0.04 eV (2.4%), and more held layers by 0.09 eV (5.5%), where the percentages are of those energies' mean size. Its outer atoms shift off their symmetric places, in patterns that lie within 0.02 eV a cell of one another. The film is taken to be this form of the crystal, though it may grow in another, or be amorphous.", "method": "Plane-wave PAW DFT. rev-vdW-DF2 made the structures and vibrations, from starts that learned potentials proposed, and r²SCAN+rVV10, optB88-vdW and RPBE are single points on those structures. optB88-vdW is close kin to rev-vdW-DF2, so their agreement shows little, and RPBE has no dispersion, so it binds large fragments too weakly. A star marks what is adsorbed. Each fragment is alone in its cell on a clean face, where a film that grows is crowded and rough. Energies are electronic, with no zero-point energy unless they say so. The slab is W24Si60, with its lowest 48 atoms held, in a cell of 1.24 nm² by 25 Å, with a dipole correction. Its k-mesh is 2×2 shifted for structures and 3×3 for energies, which are extrapolated from a Gaussian smearing of 0.2 eV. Each energy had a search for lower electronic states. rev-vdW-DF2's also tested for a magnet, and the other methods have spin only where it found one. Free molecules and solids were relaxed in rev-vdW-DF2 too, in cells and meshes of their own, and each method has one cutoff for them and the slab. Atoms count as bonded within 1.22 times the sum of their covalent radii plus 0.1 Å, and hollows of different stacking aren't told apart. Wavenumbers are with the slab held still, so by the reduced mass the stretch of a bond to one of its atoms is too low, by up to about half where that atom is much the lighter.", "search": "The learned potential PET-MAD relaxed 40 starts, which were made by docking it at random sites. It then tried 16 changes to the lowest. Another learned potential relaxed 96 more starts. DFT relaxed 5 of the proposed structures.", "known_errors": ["Against 9 binding energies of H, O and small molecules on Ru, Rh and Ir, derived from measurements, the mean absolute error was 0.33 eV (29% of the mean size) in rev-vdW-DF2, 0.49 (43%) in r²SCAN+rVV10, 0.33 (29%) in optB88-vdW and 0.29 (25%) in RPBE. In rev-vdW-DF2, all of them were too strong. RPBE's error is mostly that of NH₃ and two alkanes, which it binds too weakly or not at all. In rev-vdW-DF2, 7 differences between them of over 0.2 eV (0.61 on average) were 25% off, and 100% had the right sign. So rev-vdW-DF2 missed our pass mark (0.2 eV and 25%, with differences under 50% off and 85% right in sign). Trends between faces are barely tested. No measured case had a halogen, a precursor or a large ligand, or was on Mo or a compound.", "A random 75 early fragments were searched again, about three times as hard and from another seed. In rev-vdW-DF2 that found a state over 0.1 eV lower (3% of a mean formation energy) in 6 of them, by at most 0.8 eV. The larger ones among them had had about 50 to 65 starts on PET-MAD, where later ones have 112."], "adsorption_energy_eV": {"reaction": "C2H6(g) → C2H6*", "rev-vdW-DF2": -0.24, "r²SCAN+rVV10": -0.24, "optB88-vdW": -0.29, "RPBE": 0.12, "range": "0.41 eV, 184% of their mean size (0.05 eV without RPBE)", "signs": "differ, but only by RPBE's"}, "formation_energy_eV": {"reaction": "2 CH4(g) → C2H6* + H2(g)", "rev-vdW-DF2": 0.48, "r²SCAN+rVV10": 0.56, "optB88-vdW": 0.42, "RPBE": 0.95, "range": "0.53 eV, 88% of their mean size (0.14 eV without RPBE)", "signs": "agree"}, "desorption": {"about": "Whole, by detailed balance with an ideal gas, assuming that every collision sticks with no barrier, on 15 sites a nm². It may react sooner. The adsorbate's atoms vibrate harmonically on a rigid slab, with imaginary modes and those under 50 cm⁻¹ raised to that, which understates the entropy of what is loosely bound.", "°C": [200, 300, 400], "rev-vdW-DF2_zero_point_change_on_adsorbing_eV": 0.01, "free_energy_of_adsorption_at_10_Pa_eV": {"rev-vdW-DF2": [0.71, 0.9, 1.08], "r²SCAN+rVV10": [0.71, 0.89, 1.08], "optB88-vdW": [0.66, 0.85, 1.03]}, "log10_rate_constant_per_s": {"rev-vdW-DF2": [11.8, 12.0, 12.2], "r²SCAN+rVV10": [11.7, 12.0, 12.1], "optB88-vdW": [11.2, 11.6, 11.8], "range": [0.6, 0.4, 0.4]}, "unbound_at_this_structure_or_too_weakly_bound_for_a_rate_in": ["RPBE"]}, "in_rev-vdW-DF2": {"bonded": "no bond to the slab", "bonds_to_the_slab_Å": "none, and the nearest contact is 3.12 Å", "own_bonds_Å": {"C1–H2": 1.1, "C1–H3": 1.1, "C1–H4": 1.1, "C1–C5": 1.53, "C5–H6": 1.1, "C5–H7": 1.1, "C5–H8": 1.1}, "bader_charge_e": -0.03, "bader_charges_e": {"C1": 0.03, "H2": -0.02, "H3": -0.01, "H4": -0.02, "C5": 0.03, "H6": -0.02, "H7": -0.01, "H8": -0.01}, "work_function_eV": {"clean": 4.63, "with_it": 4.57}, "largest_move_of_a_slab_atom_Å": 0.02, "wavenumbers_cm-1": "14 30 50 64 86 96 308 796 799 985 1175 1178 1359 1366 1439 1441 1447 1450 2925 2929 2974 2978 3004 3005", "structure_Å": "C1 0.00 0.00 3.23; H2 0.97 0.10 2.72; H3 0.16 0.18 4.30; H4 -0.66 0.80 2.85; C5 -0.61 -1.38 2.98; H6 -0.77 -1.55 1.91; H7 -1.58 -1.48 3.48; H8 0.05 -2.18 3.35"}, "run_times": ["a search for a fragment's poses with the learned potential PET-MAD (92 atoms): 224 s on 16 vCPUs (AMD EPYC).", "relaxations with a learned potential, and not DFT (92 atoms): 17 s on one shared H100.", "rev-vdW-DF2 relaxation of a slab, 6 runs (84 to 92 atoms): 26 to 446 s each on 16 vCPUs (AMD EPYC).", "rev-vdW-DF2 single point on a slab, with a search for lower electronic states, 3 runs (84 to 92 atoms): 16 to 319 s each on 16 vCPUs (AMD EPYC).", "r²SCAN+rVV10 single point on a slab, with a search for lower electronic states, 2 runs (84 to 92 atoms): 82 to 165 s each on 16 vCPUs (AMD EPYC).", "optB88-vdW single point on a slab, with a search for lower electronic states, 2 runs (84 to 92 atoms): 29 to 60 s each on 16 vCPUs (AMD EPYC).", "RPBE single point on a slab, with a search for lower electronic states, 2 runs (84 to 92 atoms): 19 to 45 s each on 16 vCPUs (AMD EPYC).", "rev-vdW-DF2 force constants of an adsorbate by finite differences in the DFT code, 2 runs (92 atoms): 417 to 496 s each on 16 vCPUs (AMD EPYC)."]}